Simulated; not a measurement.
{"formula": "Sc6RuSb2", "space_group": "P-62m", "property": "magnetic ground state among collinear orders", "method": {"name": "r²SCAN", "program": "dft", "known_error": "On metals with no moment on V to Ni or in an f shell in our tests, it told rightly whether a magnet has a net moment or is an antiferromagnet in 4 of 7, gave moments to 7 of 18 that have no magnetic order, and made weak magnets' moments several times too large. Its competing phases and elements may have used any of our builds. Put on one zero, their energies agreed within 0.13 meV per atom in nine of ten, but about one magnetic run in fifty ended in another state."}, "notes": ["The moments are spins alone, and a site's is that within a sphere whose radius is about 0.4 of its atom's shortest bond.", "A label such as Sc1 counts that element's sites, in the structure's order.", "The values with spin–orbit coupling rest on a further run, with no atom moved and the spins started along c. All the others leave it out.", "The polarisation is averaged over about 0.1 eV."], "caution": "Some of these results are doubtful; see the notes after them.", "values": {"magnetic_order": "ferrimagnetic", "kind_of_order_is_decided_in_this_method": false, "net_moment_μB_per_formula_unit": 0.59, "magnetisation_T": 0.034, "site_moments_μB": {"Sc1": [0.17, -0.14], "Sc2": [0.07, 0.01], "Ru": 0.06}, "spin_polarisation_at_fermi_level_percent": 25, "with_spin_orbit": {"sizes_of_spin_moments_μB": {"Sc": {"from": 0.01, "to": 0.17}}, "net_spin_moment_μB_per_formula_unit": 0.57}, "without_it_on_the_same_k_points": {"sizes_of_spin_moments_μB": {"Sc": {"from": 0.01, "to": 0.17}}, "net_spin_moment_μB_per_formula_unit": 0.58}, "list_of_orders": [{"order": "parallel spins on Sc1 with the smaller Sc1 opposed", "energy_meV_per_magnetic_atom": 0}, {"order": "the ground state's order (spins opposed in 2/3 of the Sc1–Sc1 pairs at 4.08 Å)", "energy_meV_per_magnetic_atom": 0.8}, {"order": "no moments", "energy_meV_per_magnetic_atom": 4.8}]}, "structure": {"cell": {"a": 7.653, "c": 3.955}, "sites": [["Sc", "3f", 0.3926, 0, 0], ["Sc", "3g", 0.7641, 0, 0.5], ["Ru", "1a", 0, 0, 0], ["Sb", "2d", "1/3", "2/3", 0.5]], "relaxed_in": "r²SCAN", "starting_structure": "a calculated one from the Open Quantum Materials Database"}, "ground_state": {"method": "r²SCAN", "program": "dft", "energy_above_hull_meV_per_atom": 12}, "notes_on_the_results": {"notes": ["By their coarse meshes of k-points, the list's energies can be several meV off.", "The magnetic order is undecided, since the lowest states are too close to rank with confidence. One of them has opposed spins and no net moment, and the values are for another. Spins are parallel out to 3.95 Å, and opposed in 2/3 of the Sc1–Sc1 pairs at 4.08 Å and in 2/3 at 5.20 Å. DFT often gives a metal weak moments that the real one lacks, so this one's may not be real.", "This is the lowest state found from seven collinear starts. The list's distances and energies, per magnetic atom, are from rougher runs with fewer k-points, on the structure relaxed from parallel spins. With the full k-points, and relaxed only where that promised a gain, the best other state whose large spins aren't parallel (spins opposed in 2/3 of the pairs at 4.08 Å) lies 0.8 meV per magnetic atom higher. The atoms that count as magnetic here are half of the Sc."]}}